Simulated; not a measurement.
{"formula": "Ni15PtZn4", "space_group": "P4/mmm", "property": "relaxed structure and formation energy", "method": {"name": "r²SCAN", "program": "dft", "known_error": "On magnetic metals in our tests, it missed measured formation enthalpies by 0.08 eV per atom and volumes by 2% on average. Its competing phases and elements may have used any of our builds. Put on one zero, their energies agreed within 0.13 meV per atom in nine of ten, but about one magnetic run in fifty ended in another state."}, "notes": ["A learned potential took the relaxation's first steps, and DFT finished it. No distortion of lower symmetry was looked for, except any that an order of spins or orbitals brings, so the crystal may be unstable against one.", "The values with spin–orbit coupling rest on a further run, with no atom moved and the spins started along c. All the others leave it out.", "The hull is built from a list of measured and predicted phases of these elements, in the same method. Most of those were relaxed by a learned potential and then loosely by DFT, which in a few left the potential's cell as it was.", "In our tests the cohesive energies of 22 transition metals missed by 0.4 eV per atom on average, and a compound carries its elements' errors in proportion.", "The states at the Fermi level are averaged over about 0.1 eV.", "A label such as Ni1 counts that element's sites, in the structure's order.", "The formation energy is relative to ferromagnetic fcc Ni, fcc Pt and hcp Zn.", "Our list of phases has no other structure of this formula, so none was compared.", "r²SCAN can give a metal moments that are too large, or that the real one lacks, and can choose the wrong order."], "structure": {"cell": {"a": 3.564, "c": 17.606}, "sites": [["Ni", "1a", 0, 0, 0], ["Ni", "2e", 0, 0.5, 0.5], ["Ni", "2g", 0, 0, 0.2028], ["Ni", "2g", 0, 0, 0.401], ["Ni", "4i", 0, 0.5, 0.1034], ["Ni", "4i", 0, 0.5, 0.3021], ["Pt", "1c", 0.5, 0.5, 0], ["Zn", "2h", 0.5, 0.5, 0.2039], ["Zn", "2h", 0.5, 0.5, 0.4011]], "relaxed_in": "r²SCAN", "before_relaxation": {"source": "a calculated one from the Alexandria database", "space_group": "P4/mmm", "cell": {"a": 3.602, "c": 17.877}, "sites": [["Ni", "1a", 0, 0, 0], ["Ni", "2e", 0, 0.5, 0.5], ["Ni", "2g", 0, 0, 0.2021], ["Ni", "2g", 0, 0, 0.4005], ["Ni", "4i", 0, 0.5, 0.103], ["Ni", "4i", 0, 0.5, 0.3014], ["Pt", "1c", 0.5, 0.5, 0], ["Zn", "2h", 0.5, 0.5, 0.2031], ["Zn", "2h", 0.5, 0.5, 0.4008]]}}, "values": {"formation_energy_eV_per_atom": -0.1, "energy_above_hull_meV_per_atom": 41, "cohesive_energy_eV_per_atom": 4.17, "band_gap_eV": 0.0, "states_at_fermi_level_per_eV_per_atom": 0.78, "unenhanced_sommerfeld_coefficient_mJ_per_K2_per_mol_of_atoms": 1.83, "density_g_per_cm3": 9.93, "volume_Å3_per_atom": 11.18, "magnetic_order": "ferromagnetic", "kind_of_order_is_decided_in_this_method": true, "net_moment_μB_per_formula_unit": 8.01, "formation_energy_with_spin_orbit_eV_per_atom": -0.101, "band_gap_with_spin_orbit_eV": 0.0, "states_at_fermi_level_with_spin_orbit_per_eV_per_atom": 0.78, "dimensions_of_bonding": 3, "is_polar": false, "nearest_neighbours_Å": {"Ni–Zn": 2.48, "Ni–Ni": 2.49, "Ni–Pt": 2.52}, "neighbours": {"Ni1": "4 Pt at 2.52 Å and 8 Ni at 2.55 Å [cuboctahedron]", "Ni2 and Ni6": "4 Zn at 2.48 to 2.49 Å and 8 Ni at 2.49 to 2.52 Å [cuboctahedron]", "Ni3 and Ni4": "8 Ni at 2.49 to 2.50 Å and 4 Zn at 2.52 Å [cuboctahedron]", "Ni5": "8 Ni (2 at 2.50, 4 at 2.52 and 2 at 2.55 Å), 2 Zn at 2.51 Å and 2 Pt at 2.55 Å [cuboctahedron]", "Pt": "12 Ni (4 at 2.52 and 8 at 2.55 Å) [cuboctahedron]", "Zn1 and Zn2": "12 Ni at 2.48 to 2.52 Å [cuboctahedron]"}, "shortest_distances_of_other_pairs_Å": {"Zn–Zn": 3.47, "Pt–Pt": 3.56, "Pt–Zn": 3.59}, "lowest_mixture_of_other_formulas": [{"formula": "Ni", "share_of_atoms": 0.6}, {"formula": "NiZn", "space_group": "P4/mmm", "share_of_atoms": 0.2, "formation_energy_eV_per_atom": -0.254, "structure_is_from": "the Materials Project"}, {"formula": "NiPtZn2", "space_group": "I4/mmm", "share_of_atoms": 0.2, "formation_energy_eV_per_atom": -0.454, "structure_is_from": "OQMD"}], "energy_above_that_mixture_meV_per_atom": 41}, "run_times": {"relaxation_and_ground_state": ["The learned potential PET-OMat, first guess at the structure, which DFT may not use (20 atoms): 10 s on 4 vCPUs (AMD EPYC).", "r²SCAN single point, 2 runs (20 atoms): 30 s (50 k-points, spin-polarised) and 47 s (256 k-points, light settings) on 4 vCPUs (Intel Xeon).", "r²SCAN single point, 52 runs (spin-polarised): from 8 s (20 atoms, 256 k-points, light settings) to 9.7 min (40 atoms, 128 k-points, light settings) on 16 vCPUs, summing to 64 min.", "r²SCAN relaxation, 2 runs (20 atoms, spin-polarised): 20 s (256 k-points, 6 steps) and 46 s (1,014 k-points, 4 steps) on 16 vCPUs (AMD EPYC).", "r²SCAN single point with band energies (20 atoms, 1,014 k-points, bands at 124 k-points, spin-polarised): 2.1 min on 16 vCPUs (Intel Xeon).", "r²SCAN single point with density of states (20 atoms, 98 k-points, 784-point k-mesh for the density of states, spin-polarised): 38 s on 16 vCPUs (Intel Xeon).", "r²SCAN+SOC single point with density of states (20 atoms, 98 k-points, 784-point k-mesh for the density of states): 2.3 min on 16 vCPUs (Intel Xeon).", "Together these used 19 vCPU-hours."]}}